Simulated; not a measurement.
{"layers_of": "Mo", "formula": "Mo", "series": "Only the coverage changes.", "face": "tetragonal MoSi₂(112)", "about": "Part of a network of reactions for the thermal atomic layer deposition of MoSi2 on itself. The slab was cut from the crystal at rev-vdW-DF2's lattice (a = 3.215, c = 7.867 Å), and is 8.3 Å thick, with its lowest 57% of atoms held and Si outermost. In rev-vdW-DF2 it had the lowest surface energy of 19 endings of 9 low-index faces that aren't polar, each in its smallest cell, at chemical potentials midway between those of the film's equilibria with its two neighbouring solids. In rev-vdW-DF2's tests of this slab with Cl, CO and an adatom, a finer k-mesh than the energies' moved an energy of adsorption by up to 0.02 eV (1.8%), a wider cell (where the site was the same) by 0.03 eV (2.3%), and more held layers by 0.09 eV (7.4%), where the percentages are of those energies' mean size. Its outer atoms shift off their symmetric places, in patterns that lie within 0.02 eV a cell of one another. The film is taken to be this form of the crystal, though it may grow in another, or be amorphous.", "method": "Plane-wave PAW DFT in our DFT code. rev-vdW-DF2 made the structures and vibrations, from starts that learned potentials proposed, and r²SCAN+rVV10, optB88-vdW and RPBE are single points on those structures. optB88-vdW is close kin to rev-vdW-DF2, so their agreement shows little. RPBE has no dispersion, so it binds large fragments too weakly, to the slab and to each other. A star marks what is adsorbed. Energies are electronic, with no zero-point energy unless they say so. PET-MAD ran with D3 dispersion. The slab is Mo24Si60, with its lowest 48 atoms held, in a cell of 1.24 nm² by 25 Å, with a dipole correction. Its k-mesh is 2×2 shifted for structures and 3×3 for energies, which are extrapolated from a Gaussian smearing of 0.2 eV. Each energy had a search for lower electronic states. rev-vdW-DF2's also tested for a magnet, and the other methods have spin only where it found one. Each layer is the lowest that was found with every copy whole and touching the slab, and with no atom of the slab over about 1.8 Å from its site. It has to repeat with the cell, so an order that doesn't fit is missed. Copies may not come within bonding distance, of about 1.25 single bonds, except by metal, Si or B atoms, or as bare P. Nothing here tests a layer against breaking up, or against a compound of the film.", "known_errors": ["Against 9 binding energies of H, O and small molecules on Ru, Rh and Ir, derived from measurements, the mean absolute error was 0.33 eV (29% of the mean size) in rev-vdW-DF2, 0.49 (43%) in r²SCAN+rVV10, 0.33 (29%) in optB88-vdW and 0.29 (25%) in RPBE. In rev-vdW-DF2, all of them were too strong. RPBE's error is mostly that of NH₃ and two alkanes, which it binds too weakly or not at all. In rev-vdW-DF2, 7 differences between them of over 0.2 eV (0.61 on average) were 25% off, and 100% had the right sign. So rev-vdW-DF2 missed our pass mark (0.2 eV and 25%, with differences under 50% off and 85% right in sign). Trends between faces are barely tested. No measured case had a halogen, a precursor or a large ligand, or was on Mo or a compound.", "Against the 7 densest layers seen in vacuum on Ru and Rh, the mean absolute error was 0.10 of a layer (17% of the mean size) in rev-vdW-DF2, 0.14 (23%) in r²SCAN+rVV10, 0.10 (17%) in optB88-vdW and 0.08 (14%) in RPBE. Ours end where one more molecule binds by under 30 kT, partly at assumed temperatures, and Cl's and Br's were 56% and 31% too dense in rev-vdW-DF2, though slow sticking may limit the measured ones. Against 2 measured falls of binding with coverage on Ru, the mean absolute error was 0.18 eV (41% of the mean size) in rev-vdW-DF2, 0.15 (34%) in r²SCAN+rVV10, 0.18 (40%) in optB88-vdW and 0.07 (16%) in RPBE. So rev-vdW-DF2 met our pass mark (20% in the layers, and 0.2 eV and 50% in the falls). No measured case was of a large ligand, or on Mo or a compound.", "For 42 random fragments and faces, a search twice as long from another seed differed by 0.010 eV a copy on average over 216 counts (4% of their mean change with coverage), and 0.24 at worst, where no atom of the slab had moved by over 0.8 Å. Where one had, it was 0.037 eV a copy on average over 69 counts (11% of their mean change with coverage), and 0.23 at worst.", "In 54 random cases with no spin in the narrower cells, VASP's r²SCAN+rVV10 gave the changes in a copy's mean energy with coverage within 0.011 eV of this program's on average (2.4% of their mean size), and 0.05 eV at worst."], "search": "At each count the learned potential PET-MAD began 64 to 96 relaxations, of ordered and random arrangements and of changes to the lowest. Another learned potential also ranked the lowest, with short anneals. DFT relaxed up to 4 of each count, and a lower one may exist.", "reaction": "Mo(solid) → Mo*", "how_to_read": "A further copy's energy is the mean for those added since the row before. Structures have z from the clean slab's highest atom. Only the last listed copy vibrates, with everything else still, and it needn't be a typical one.", "clean_face_in_rev-vdW-DF2": {"sides_Å": [[12.86, 0.0], [-3.22, 9.64]], "repeats_of_its_smallest_cell": 6, "work_function_eV": 4.58, "highest_atoms_Å": "Si 4.80 4.79 -1.60; Si 8.02 1.57 -1.60; Si 11.23 4.79 -1.60; Si 1.59 1.57 -1.60; Si 1.59 8.00 -1.60; Si 8.01 8.00 -1.60; Mo 7.24 4.02 -1.16; Mo 10.45 0.81 -1.16; Mo 0.81 4.02 -1.16; Mo 4.02 0.81 -1.16; Mo 4.02 7.24 -1.16; Mo -2.41 7.24 -1.16; Si 6.43 6.37 -0.47; Si 9.65 3.15 -0.47; Si 0.00 6.37 -0.47; Si 3.22 3.15 -0.47; Si 3.21 9.58 -0.47; Si 9.64 9.58 -0.47; Si 5.81 2.31 0.00; Si 5.81 8.74 0.00; Si -0.62 2.31 0.00; Si -0.62 8.74 0.00; Si 2.60 5.52 0.00; Si 9.03 5.52 0.00"}, "layers": [{"copies": 1, "per_nm²": 0.8, "each_further_copy_eV": {"rev-vdW-DF2": 0.7, "r²SCAN+rVV10": 0.64, "optB88-vdW": 0.71, "RPBE": 0.48, "range": "0.23 eV, 36% of their mean size (0.07 eV without RPBE)", "signs": "agree"}, "in_rev-vdW-DF2": {"copies_by_their_bonds": {"Mo to 2 Mo and 5 Si": 1}, "bonds_to_the_slab_Å": {"Mo–Mo": "3.20 to 3.21", "Mo–Si": "2.47 to 2.50"}, "mean_bader_charge_e": 0.06, "work_function_eV": 4.38, "largest_move_of_a_slab_atom_Å": 0.3, "the_last_copy's_wavenumbers_cm-1": "159 179 210", "structure_Å": "Mo 4.74 4.73 0.70"}}, {"copies": 4, "per_nm²": 3.2, "each_further_copy_eV": {"rev-vdW-DF2": 0.56, "r²SCAN+rVV10": 0.49, "optB88-vdW": 0.57, "RPBE": 0.38, "range": "0.19 eV, 38% of their mean size (0.08 eV without RPBE)", "signs": "agree"}, "mean_of_all_copies_eV": {"rev-vdW-DF2": 0.6, "r²SCAN+rVV10": 0.53, "optB88-vdW": 0.6, "RPBE": 0.41}, "in_rev-vdW-DF2": {"copies_by_their_bonds": {"Mo to 2 Mo and 5 Si": 4}, "bonds_to_the_slab_Å": {"Mo–Mo": "3.13 to 3.18", "Mo–Si": "2.45 to 2.55"}, "to_the_nearest_other_copy_Å": "4.55", "mean_bader_charge_e": 0.05, "work_function_eV": 3.94, "largest_move_of_a_slab_atom_Å": 0.3, "the_last_copy's_wavenumbers_cm-1": "151 174 208", "structure_Å": "Mo 4.77 4.79 0.69; Mo 7.97 1.56 0.68; Mo 11.19 4.79 0.70; Mo 1.54 1.56 0.68"}}, {"copies": 6, "per_nm²": 4.8, "each_further_copy_eV": {"rev-vdW-DF2": 0.5, "r²SCAN+rVV10": 0.48, "optB88-vdW": 0.51, "RPBE": 0.33, "range": "0.18 eV, 40% of their mean size (0.03 eV without RPBE)", "signs": "agree"}, "mean_of_all_copies_eV": {"rev-vdW-DF2": 0.57, "r²SCAN+rVV10": 0.51, "optB88-vdW": 0.57, "RPBE": 0.38}, "in_rev-vdW-DF2": {"copies_by_their_bonds": {"Mo to 2 Mo and 5 Si": 6}, "bonds_to_the_slab_Å": {"Mo–Mo": "3.13 to 3.14", "Mo–Si": "2.46 to 2.55"}, "to_the_nearest_other_copy_Å": "4.54", "mean_bader_charge_e": 0.08, "work_function_eV": 3.81, "largest_move_of_a_slab_atom_Å": 0.29, "the_last_copy's_wavenumbers_cm-1": "142 172 205", "structure_Å": "Mo 4.80 4.81 0.70; Mo 8.02 1.60 0.70; Mo 11.23 4.81 0.70; Mo 1.59 1.60 0.70; Mo 8.01 8.02 0.70; Mo 1.59 8.02 0.70"}}, {"copies": 8, "per_nm²": 6.5, "each_further_copy_eV": {"rev-vdW-DF2": 0.62, "r²SCAN+rVV10": 0.72, "optB88-vdW": 0.59, "RPBE": 0.62, "range": "0.13 eV, 20% of their mean size (0.13 eV without RPBE)", "signs": "agree"}, "mean_of_all_copies_eV": {"rev-vdW-DF2": 0.58, "r²SCAN+rVV10": 0.57, "optB88-vdW": 0.58, "RPBE": 0.44}, "in_rev-vdW-DF2": {"copies_by_their_bonds": {"Mo to 2 Mo and 5 Si": 6, "Mo to 1 Mo and 4 Si": 1, "Mo to 1 Mo and 3 Si": 1}, "bonds_to_the_slab_Å": {"Mo–Mo": "2.44 to 3.24", "Mo–Si": "2.47 to 3.09"}, "to_the_nearest_other_copy_Å": "2.52 to 4.48", "contacts_of_bonding_length_between_copies": {"Mo–Mo": 4}, "mean_bader_charge_e": 0.08, "work_function_eV": 4.11, "largest_move_of_a_slab_atom_Å": 0.49, "the_last_copy_is_bonded": "Mo to 1 Mo and 3 Si", "the_last_copy's_wavenumbers_cm-1": "119 138 201", "structure_Å": "Mo 4.80 4.81 0.73; Mo 8.05 1.59 0.72; Mo 10.52 0.98 1.28; Mo 1.65 7.98 0.72; Mo 8.08 8.09 0.69; Mo 11.19 4.95 0.74; Mo 1.66 1.58 0.74; Mo -2.44 7.26 1.41"}}, {"copies": 12, "per_nm²": 9.7, "mean_of_all_copies_eV": {"rev-vdW-DF2": 0.62, "r²SCAN+rVV10": 0.64, "optB88-vdW": 0.62, "RPBE": 0.53}, "in_rev-vdW-DF2": {"copies_by_their_bonds": {"Mo to 2 Mo and 5 Si": 6, "Mo to 1 Mo and 4 Si": 2, "Mo to 1 Mo and 3 Si": 2, "Mo to 1 Si": 1, "Mo to 2 Si": 1}, "bonds_to_the_slab_Å": {"Mo–Mo": "2.40 to 3.24", "Mo–Si": "2.44 to 3.20"}, "to_the_nearest_other_copy_Å": "2.43 to 3.86", "contacts_of_bonding_length_between_copies": {"Mo–Mo": 17}, "mean_bader_charge_e": 0.07, "work_function_eV": 4.31, "largest_move_of_a_slab_atom_Å": 0.93, "the_last_copy_is_bonded": "Mo to 2 Si", "the_last_copy's_wavenumbers_cm-1": "139 169 181", "structure_Å": "Mo 4.89 4.93 0.75; Mo 8.03 1.56 0.76; Mo 10.60 0.94 1.31; Mo 1.67 8.00 0.77; Mo 8.01 8.05 0.77; Mo 11.23 4.90 0.80; Mo 1.65 1.64 0.77; Mo -2.22 7.50 1.24; Mo 7.27 3.90 1.56; Mo 4.02 7.30 1.58; Mo 5.80 8.62 2.57; Mo 6.64 6.36 2.20"}}, {"copies": 14, "per_nm²": 11.3, "mean_of_all_copies_eV": {"rev-vdW-DF2": 0.66, "r²SCAN+rVV10": 0.68, "optB88-vdW": 0.65, "RPBE": 0.56}, "in_rev-vdW-DF2": {"copies_by_their_bonds": {"Mo to 2 Mo and 5 Si": 6, "Mo to 1 Si": 3, "Mo to 1 Mo and 4 Si": 2, "Mo to 1 Mo and 3 Si": 2, "Mo to 2 Si": 1}, "bonds_to_the_slab_Å": {"Mo–Mo": "2.49 to 3.26", "Mo–Si": "2.47 to 3.19"}, "to_the_nearest_other_copy_Å": "2.35 to 4.01", "contacts_of_bonding_length_between_copies": {"Mo–Mo": 26}, "mean_bader_charge_e": 0.07, "work_function_eV": 4.07, "largest_move_of_a_slab_atom_Å": 0.51, "the_last_copy_is_bonded": "Mo to 1 Si", "the_last_copy's_wavenumbers_cm-1": "117 130 196", "structure_Å": "Mo 4.92 4.88 0.77; Mo 8.09 1.58 0.77; Mo 10.56 1.02 1.47; Mo 1.66 7.99 0.77; Mo 8.08 8.01 0.73; Mo -1.70 4.91 0.78; Mo 1.62 1.65 0.77; Mo -2.30 7.39 1.34; Mo 7.35 4.03 1.60; Mo 3.91 7.29 1.63; Mo 4.94 9.40 2.75; Mo 6.29 6.68 2.29; Mo 7.19 8.86 3.13; Mo 8.61 5.85 2.60"}}, {"copies": 16, "per_nm²": 12.9, "mean_of_all_copies_eV": {"rev-vdW-DF2": 0.66, "r²SCAN+rVV10": 0.68, "optB88-vdW": 0.65, "RPBE": 0.57}, "in_rev-vdW-DF2": {"copies_by_their_bonds": {"Mo to 2 Mo and 5 Si": 6, "Mo to 1 Si": 2, "Mo to 1 Mo and 4 Si": 2, "Mo to 1 Mo and 3 Si": 2, "Mo to 2 Si": 2, "Mo to 1 Mo and 2 Si": 1, "Mo to 1 Mo and 1 Si": 1}, "bonds_to_the_slab_Å": {"Mo–Mo": "2.66 to 3.40", "Mo–Si": "2.45 to 3.19"}, "to_the_nearest_other_copy_Å": "2.33 to 2.72", "contacts_of_bonding_length_between_copies": {"Mo–Mo": 34}, "mean_bader_charge_e": 0.07, "work_function_eV": 4.32, "largest_move_of_a_slab_atom_Å": 1.14, "the_last_copy_is_bonded": "Mo to 2 Si", "the_last_copy's_wavenumbers_cm-1": "131 167 176", "structure_Å": "Mo 11.08 4.91 0.82; Mo -0.73 9.08 2.55; Mo 4.12 0.88 1.57; Mo 8.02 8.00 0.75; Mo -2.39 7.47 1.50; Mo 8.74 5.76 2.58; Mo 8.01 1.50 0.83; Mo 4.93 4.97 0.82; Mo 7.46 4.04 1.64; Mo 1.61 8.10 0.77; Mo 6.32 6.76 2.22; Mo 4.02 7.42 1.69; Mo 10.27 2.49 1.90; Mo 1.74 1.47 0.74; Mo 6.63 9.84 2.28; Mo 12.34 0.54 1.90"}}, {"copies": 18, "per_nm²": 14.5, "mean_of_all_copies_eV": {"rev-vdW-DF2": 0.64, "r²SCAN+rVV10": 0.67, "optB88-vdW": 0.63, "RPBE": 0.56}, "in_rev-vdW-DF2": {"copies_by_their_bonds": {"Mo to 2 Mo and 5 Si": 6, "Mo to 1 Si": 5, "Mo to 1 Mo and 3 Si": 3, "Mo to 1 Mo and 2 Si": 2, "Mo to 2 Si": 2}, "bonds_to_the_slab_Å": {"Mo–Mo": "2.63 to 3.33", "Mo–Si": "2.43 to 3.16"}, "to_the_nearest_other_copy_Å": "2.26 to 2.71", "contacts_of_bonding_length_between_copies": {"Mo–Mo": 46}, "mean_bader_charge_e": 0.07, "work_function_eV": 4.26, "largest_move_of_a_slab_atom_Å": 0.95, "the_last_copy_is_bonded": "Mo to 2 Si", "the_last_copy's_wavenumbers_cm-1": "105 120 182", "structure_Å": "Mo 11.09 4.82 0.91; Mo -0.27 9.39 2.60; Mo 4.31 1.29 1.68; Mo 8.69 3.89 1.86; Mo 8.12 8.19 0.77; Mo -1.94 7.41 1.59; Mo 9.16 6.50 2.83; Mo 7.83 1.57 0.81; Mo 4.80 4.84 0.82; Mo 6.32 -0.11 2.33; Mo 6.52 3.17 2.41; Mo 1.54 8.13 0.86; Mo 6.84 5.98 1.99; Mo 4.13 7.30 1.73; Mo 10.41 1.29 1.43; Mo 1.74 1.43 0.82; Mo 6.14 8.25 2.67; Mo 12.64 0.09 2.16"}}, {"copies": 22, "per_nm²": 17.7, "mean_of_all_copies_eV": {"rev-vdW-DF2": 0.58, "r²SCAN+rVV10": 0.62, "optB88-vdW": 0.58, "RPBE": 0.52}, "in_rev-vdW-DF2": {"copies_by_their_bonds": {"Mo to 2 Si": 6, "Mo to 2 Mo and 5 Si": 6, "Mo to 1 Si": 5, "Mo to 1 Mo and 2 Si": 4, "Mo to 1 Mo and 3 Si": 1}, "bonds_to_the_slab_Å": {"Mo–Mo": "2.81 to 3.26", "Mo–Si": "2.41 to 3.15"}, "to_the_nearest_other_copy_Å": "2.36 to 2.66", "contacts_of_bonding_length_between_copies": {"Mo–Mo": 61}, "mean_bader_charge_e": 0.05, "work_function_eV": 4.44, "largest_move_of_a_slab_atom_Å": 0.46, "the_last_copy_is_bonded": "Mo to 2 Si", "the_last_copy's_wavenumbers_cm-1": "126 157 159", "structure_Å": "Mo 10.35 7.23 1.88; Mo 2.23 5.53 2.75; Mo 0.82 3.85 1.85; Mo 11.09 3.09 2.77; Mo 4.16 0.71 1.75; Mo 4.13 7.18 1.73; Mo 8.86 3.77 1.94; Mo 6.80 0.11 2.25; Mo 12.62 0.45 2.20; Mo 3.53 3.05 2.35; Mo 1.68 1.55 0.80; Mo 4.78 4.81 0.83; Mo 8.07 8.14 0.82; Mo 6.90 5.80 2.01; Mo 6.24 8.05 2.75; Mo 6.08 2.78 2.48; Mo 10.17 0.98 1.84; Mo 8.00 1.64 0.69; Mo -1.28 9.20 2.82; Mo 11.33 4.82 0.80; Mo 1.63 7.95 0.86; Mo -0.11 6.59 2.22"}}, {"copies": 24, "per_nm²": 19.4, "each_further_copy_eV": {"rev-vdW-DF2": 0.66, "r²SCAN+rVV10": 0.66, "optB88-vdW": 0.66, "RPBE": 0.74, "range": "0.08 eV, 12% of their mean size (0.00 eV without RPBE)", "signs": "agree"}, "mean_of_all_copies_eV": {"rev-vdW-DF2": 0.59, "r²SCAN+rVV10": 0.63, "optB88-vdW": 0.59, "RPBE": 0.54}, "in_rev-vdW-DF2": {"copies_by_their_bonds": {"Mo to 1 Si": 9, "Mo to 2 Mo and 5 Si": 6, "Mo to 1 Mo and 2 Si": 3, "Mo to 1 Mo and 3 Si": 3, "Mo to 2 Si": 3}, "bonds_to_the_slab_Å": {"Mo–Mo": "2.79 to 3.40", "Mo–Si": "2.47 to 3.09"}, "to_the_nearest_other_copy_Å": "2.37 to 2.65", "contacts_of_bonding_length_between_copies": {"Mo–Mo": 73}, "mean_bader_charge_e": 0.04, "work_function_eV": 4.26, "largest_move_of_a_slab_atom_Å": 0.47, "the_last_copy_is_bonded": "Mo to 1 Si", "the_last_copy's_wavenumbers_cm-1": "119 148 163", "structure_Å": "Mo 6.31 -0.09 2.43; Mo 4.99 4.67 0.83; Mo 5.46 8.83 2.77; Mo -0.33 2.25 3.05; Mo 11.13 4.92 0.79; Mo 5.87 2.43 2.70; Mo 1.50 1.65 0.90; Mo 7.26 10.40 1.75; Mo 7.62 3.94 1.64; Mo 4.30 6.98 1.76; Mo 3.13 3.96 2.39; Mo -0.18 6.50 2.50; Mo 8.06 1.43 0.91; Mo 3.96 1.36 1.61; Mo 9.76 9.65 2.40; Mo 1.63 8.06 0.91; Mo 9.51 5.44 3.21; Mo 7.26 6.27 2.31; Mo 0.77 4.13 1.76; Mo 10.17 3.15 2.32; Mo -2.57 7.26 1.84; Mo -0.42 8.96 2.74; Mo 8.01 8.12 0.75; Mo 2.16 6.33 3.01"}}], "denser_layers": "With 25 copies PET-MAD's relaxations left no such layer: a copy rose out of contact with the slab (31 starts); one of the slab's atoms left its site (1 start). DFT didn't try that count. So the last row is where the search ended, and a real layer may saturate before or after it.", "unevenness": "In rev-vdW-DF2 these counts lie above patches of a thinner and a denser layer: 12 (0.56 eV a cell), 14 (1.10 eV a cell), 16 (1.23 eV a cell), 18 (1.04 eV a cell). Either the copies gather into islands, or the denser layer rebuilds the face, or the cell or the search missed a lower arrangement.", "lower_structures": ["In rev-vdW-DF2, with 12 in the cell, a start in which one of the slab's atoms left its site ended 0.68 eV a cell lower, so that layer is at best metastable.", "In rev-vdW-DF2, with 14 in the cell, a start in which one of the slab's atoms left its site ended 0.49 eV a cell lower, so that layer is at best metastable.", "In rev-vdW-DF2, with 16 in the cell, a start in which one of the slab's atoms left its site ended 1.87 eV a cell lower, so that layer is at best metastable."], "whether_the_methods_agree_on_further_copies": {"margin_eV": 0.05, "on_each_member's_sign": {"agree": 5, "disagree": 0}, "on_each_pair's_order": {"agree": 5, "disagree": 2, "too_close_to_tell": 3}}, "doubts": ["Some of these results are doubtful; see the notes after them."], "notes_on_the_results": {"doubts": ["With 12, 16, 18 in the cell, atoms of the slab move by up to 1.1 Å, which the listed structures don't show. So those energies include a lifting of atoms or a rebuilding of the face, which wasn't searched for itself. They can lie several eV a cell above the lowest, so no further copy's energy is listed between such a row and the next."]}, "run_times": ["a search for a fragment's layers with the learned potential PET-MAD (112 atoms): 2,851 s on 16 vCPUs (AMD EPYC).", "anneals by molecular dynamics, and relaxations with a learned potential, and not DFT, 10 runs (85 to 108 atoms): 91 to 118 s each on one shared H100.", "relaxations with a learned potential, and not DFT, 10 runs (85 to 108 atoms): 1 to 8 s each on one shared H100.", "rev-vdW-DF2 relaxation of a slab in our DFT code, 36 runs (84 to 108 atoms): 23 to 579 s each on 16 vCPUs (AMD EPYC).", "rev-vdW-DF2 single point on a slab in our DFT code, with a search for lower electronic states, 12 runs (84 to 108 atoms): 16 to 377 s each on 16 vCPUs (AMD EPYC).", "r²SCAN+rVV10 single point on a slab in our DFT code, with a search for lower electronic states, 11 runs (84 to 108 atoms): 84 to 194 s each on 16 vCPUs (AMD EPYC).", "optB88-vdW single point on a slab in our DFT code, with a search for lower electronic states, 11 runs (84 to 108 atoms): 29 to 67 s each on 16 vCPUs (AMD EPYC).", "RPBE single point on a slab in our DFT code, with a search for lower electronic states, 11 runs (84 to 108 atoms): 26 to 50 s each on 16 vCPUs (AMD EPYC).", "rev-vdW-DF2 force constants of an adsorbate by finite differences in our DFT code, 10 runs (85 to 108 atoms): 59 to 107 s each on 16 vCPUs (AMD EPYC)."]}